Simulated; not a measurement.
{"material": "TiN(001) on B-ended W₂B(001) (CuAl₂ structure)", "family": "metal films on borides", "design": {"metal": "TiN(001)", "substrate": "W2B(001):B"}, "interface": "TiN(001) on B-ended W₂B(001) (CuAl₂ structure)", "metal_structure": "rock salt", "model": "A clean film on a clean face, at 0 K. It is strained to a common cell with at least six of its atoms to a layer, and never to a smaller one or a multiple of that, even where the two lattices match, so it usually meets the face at many different sites. The work of adhesion is the work to part them, or twice the metal's surface energy if that is less. The contact angle follows from it by the Young–Dupré equation.", "method": "r²SCAN+rVV10 with PAW at 450 eV, in the DFT code. The learned potential PET-MAD searched for the face's reconstruction and the film's placing, and DFT relaxed the lowest that it found, with the ceramic's lower half held and the film's outer layers rigid. There is no dipole correction. Each material's crystal and surface energy, and an insulator's band edges, were calculated once beforehand, and aren't among this design's timed runs.", "check_against_measurements": {"summary": "The work of adhesion was compared with published wetting, mostly read at second hand (Samsonov 1973, Passerone 2006 and 2007, and others). Nearly all is of liquid drops, whose works were divided by 0.78, the median ratio of the liquids' measured tensions to the calculated surface energies. On 18 pairs, changes were 1.21 J/m² off, against 1.36 for predicting none. All 18 were calculated to wet fully, though 13 were measured at over 90°, perhaps on oxidised faces. Each value is then twice the metal's surface energy, whatever the substrate. With one disputed pair, Cu on TiB₂, the method is no better than predicting no change. The height is unchecked. Those pairs are all on TiB₂, ZrB₂ and HfB₂, so the other borides are unchecked, as are films of Sb, Bi and compounds.", "properties": {"work of adhesion": {"bar": "missed, with an error in a change of 1.21 J/m² where at most 0.45 was allowed, and 55% of signs right where 80% were needed", "least_change_taken_as_resolved": "1.3 J/m²"}}}, "known_limit": "The work to part is the strained film's, while the metal's surface energy is the unstrained one. The contact angle, the cap on the work of adhesion and any interface energy therefore mix the two, and may be biased where the strain changes the film's area by over 5%, as it does in this cell. The size of that bias wasn't calculated.", "warnings": ["This face's ending names its highest atoms, or an ionic crystal's highest cation, which needn't make up its whole outer plane.", "The film is perfectly ordered, and none of its elements is let gather at a face. Its contact angle is only formal."], "work_of_adhesion_J_per_m2": 2.15, "work_to_part_J_per_m2": 2.15, "work_to_part_before_sides_relax_J_per_m2": 3.98, "work_to_part_by_PET_MAD_J_per_m2": 1.28, "given_back_as_sides_relax_J_per_m2": {"film": 0.98, "ceramic": 0.85}, "contact_angle_degrees": 78, "metal_surface_energy_J_per_m2": 1.78, "ceramic_surface_energy_mean_of_both_faces_J_per_m2": 3.58, "first_layer_above_highest_ceramic_atom_angstrom": 1.38, "first_layer_to_nearest_ceramic_atom": {"N–W": {"least_angstrom": 2.3, "mean_angstrom": 2.98, "film_atoms": 13, "film_atoms_near_the_least": 2, "near_means_within_angstrom": 0.35}, "N–B": {"least_angstrom": 1.49, "mean_angstrom": 2.5, "film_atoms": 13, "film_atoms_near_the_least": 3, "near_means_within_angstrom": 0.35}, "Ti–W": {"least_angstrom": 2.75, "mean_angstrom": 2.92, "film_atoms": 13, "film_atoms_near_the_least": 10, "near_means_within_angstrom": 0.35}, "Ti–B": {"least_angstrom": 2.17, "mean_angstrom": 2.42, "film_atoms": 13, "film_atoms_near_the_least": 10, "near_means_within_angstrom": 0.35}}, "in_the_top_angstrom_of_a_cell_of_the_bare_face": "2 B and 4 W", "area_angstrom2": 123.2, "film_principal_strains": [0.0306, 0.0306], "angle_as_laid_between_film_shortest_in_plane_bond_and_face_shortest_repeat_degrees": 11.3, "k_mesh": [3, 3, 1], "crystals": ["W₂B is indexed in I4/mcm, with a = 5.551 Å, c = 4.748 Å, as DFT relaxed it. It started from the Crystallography Open Database's entry 1511333, which PET-MAD relaxed first."], "structure_relaxed_by_PET_MAD": {"cell_angstrom": [[11.102, 0.0, 0.0], [0.0, 11.102, 0.0], [0.0, 0.0, 27.166]], "elements": ["W", "W", "W", "W", "W", "W", "W", "W", "W", "W", "W", "W", "W", "W", "W", "W", "B", "B", "B", "B", "B", "B", "B", "B", "W", "W", "W", "W", "W", "W", "W", "W", "W", "W", "W", "W", "W", "W", "W", "W", "B", "B", "B", "B", "B", "B", "B", "B", "W", "W", "W", "W", "W", "W", "W", "W", "W", "W", "W", "W", "W", "W", "W", "W", "B", "B", "B", "B", "B", "B", "B", "B", "W", "W", "W", "W", "W", "W", "W", "W", "W", "W", "W", "W", "W", "W", "W", "W", "B", "B", "B", "B", "B", "B", "B", "B", "Ti", "Ti", "Ti", "Ti", "Ti", "Ti", "Ti", "Ti", "Ti", "Ti", "Ti", "Ti", "Ti", "N", "N", "N", "N", "N", "N", "N", "N", "N", "N", "N", "N", "N", "Ti", "Ti", "Ti", "Ti", "Ti", "Ti", "Ti", "Ti", "Ti", "Ti", "Ti", "Ti", "Ti", "N", "N", "N", "N", "N", "N", "N", "N", "N", "N", "N", "N", "N", "Ti", "Ti", "Ti", "Ti", "Ti", "Ti", "Ti", "Ti", "Ti", "Ti", "Ti", "Ti", "Ti", "N", "N", "N", "N", "N", "N", "N", "N", "N", "N", "N", "N", "N", "Ti", "Ti", "Ti", "Ti", "Ti", "Ti", "Ti", "Ti", "Ti", "Ti", "Ti", "Ti", "Ti", "N", "N", "N", "N", "N", "N", "N", "N", "N", "N", "N", "N", "N"], "positions_angstrom": [[4.522, 1.905, 5.502], [4.522, 7.456, 5.502], [10.073, 1.905, 5.502], [10.073, 7.456, 5.502], [1.036, 3.651, 5.5], [1.036, 9.202, 5.5], [6.587, 3.651, 5.5], [6.587, 9.202, 5.5], [1.902, 1.037, 5.5], [1.902, 6.588, 5.5], [7.453, 1.037, 5.5], [7.453, 6.588, 5.5], [3.643, 4.522, 5.502], [3.643, 10.073, 5.502], [9.194, 4.522, 5.502], [9.194, 10.073, 5.502], [2.777, 2.777, 6.728], [2.777, 8.328, 6.728], [8.328, 2.777, 6.728], [8.328, 8.328, 6.728], [0.0, 0.002, 6.361], [0.0, 5.552, 6.361], [5.551, 0.002, 6.361], [5.551, 5.552, 6.361], [1.798, 4.615, 7.799], [1.798, 10.165, 7.799], [7.349, 4.615, 7.799], [7.349, 10.165, 7.799], [3.756, 0.938, 7.797], [3.756, 6.488, 7.797], [9.306, 0.938, 7.797], [9.306, 6.488, 7.797], [4.614, 3.754, 7.798], [4.614, 9.304, 7.798], [10.165, 3.754, 7.798], [10.165, 9.304, 7.798], [0.937, 1.797, 7.798], [0.937, 7.348, 7.798], [6.488, 1.797, 7.798], [6.488, 7.348, 7.798], [0.0, 0.0, 9.002], [0.0, 5.551, 9.002], [5.551, 0.0, 9.002], [5.551, 5.551, 9.002], [2.775, 2.775, 9.002], [2.775, 8.326, 9.002], [8.326, 2.775, 9.002], [8.326, 8.326, 9.002], [4.616, 1.87, 10.229], [4.644, 7.395, 10.138], [10.119, 1.835, 10.232], [10.162, 7.39, 10.157], [0.957, 3.694, 10.208], [0.927, 9.268, 10.146], [6.51, 3.71, 10.27], [6.498, 9.285, 10.185], [1.834, 0.947, 10.176], [1.866, 6.454, 10.141], [7.366, 0.985, 10.269], [7.421, 6.485, 10.172], [3.735, 4.576, 10.24], [3.702, 10.186, 10.142], [9.273, 4.585, 10.221], [9.223, 10.187, 10.19], [2.85, 2.788, 11.459], [2.794, 8.315, 11.164], [8.254, 2.76, 11.496], [8.311, 8.352, 11.37], [-0.018, 0.002, 11.353], [0.02, 5.556, 11.344], [5.551, 0.041, 11.324], [5.544, 5.524, 11.32], [1.854, 4.622, 12.555], [1.83, 10.06, 12.524], [7.328, 4.69, 12.668], [7.229, 10.159, 12.644], [3.715, 0.89, 12.536], [3.777, 6.57, 12.538], [9.214, 0.894, 12.686], [9.287, 6.506, 12.493], [4.603, 3.911, 12.977], [4.516, 9.295, 12.504], [10.183, 3.716, 12.583], [10.172, 9.23, 12.462], [0.949, 1.813, 12.496], [1.043, 7.402, 12.472], [6.408, 1.81, 13.102], [6.482, 7.398, 12.481], [0.021, -0.032, 13.169], [0.015, 5.605, 13.185], [5.205, -0.207, 13.965], [5.602, 5.951, 13.958], [2.754, 2.721, 13.278], [2.846, 8.219, 13.919], [8.34, 2.822, 13.217], [8.338, 8.322, 13.228], [19.873, 2.534, 15.333], [12.757, 3.286, 15.331], [10.265, 5.137, 15.361], [17.322, 4.138, 15.353], [14.518, 5.763, 15.217], [11.876, 7.862, 15.262], [9.407, 9.42, 15.27], [18.932, 6.827, 15.151], [16.502, 8.561, 15.081], [13.786, 10.318, 15.275], [11.201, 0.788, 15.379], [18.18, 11.131, 15.394], [15.391, 1.77, 15.183], [17.637, 2.076, 15.31], [10.765, 2.976, 15.405], [19.323, 4.7, 15.436], [15.14, 3.82, 15.282], [12.558, 5.39, 15.437], [9.909, 7.248, 15.478], [18.455, 8.992, 15.465], [16.754, 6.3, 15.419], [14.097, 8.132, 15.403], [11.611, 9.8, 15.509], [9.106, 0.447, 15.391], [15.998, 10.694, 15.432], [13.308, 1.215, 15.51], [9.089, 0.406, 17.5], [13.376, 1.258, 17.489], [10.779, 2.973, 17.496], [17.606, 2.098, 17.466], [15.071, 3.815, 17.47], [12.508, 5.518, 17.441], [9.908, 7.248, 17.473], [19.317, 4.703, 17.482], [16.751, 6.396, 17.422], [14.205, 8.086, 17.374], [11.644, 9.786, 17.496], [18.449, 8.925, 17.48], [15.915, 10.638, 17.447], [19.756, 2.544, 17.449], [12.928, 3.376, 17.439], [10.36, 5.107, 17.446], [17.199, 4.229, 17.441], [14.628, 5.943, 17.397], [12.061, 7.653, 17.418], [9.494, 9.376, 17.443], [18.882, 6.814, 17.424], [16.327, 8.504, 17.389], [13.795, 10.216, 17.424], [11.212, 0.828, 17.465], [18.06, 11.087, 17.46], [15.488, 1.692, 17.414], [19.755, 2.536, 19.554], [12.923, 3.39, 19.554], [10.361, 5.098, 19.554], [17.193, 4.244, 19.554], [14.631, 5.952, 19.554], [12.069, 7.66, 19.554], [9.507, 9.368, 19.554], [18.901, 6.806, 19.554], [16.339, 8.514, 19.554], [13.777, 10.222, 19.554], [11.215, 0.828, 19.554], [18.047, 11.076, 19.554], [15.485, 1.682, 19.554], [17.62, 2.109, 19.554], [10.788, 2.963, 19.554], [19.328, 4.671, 19.554], [15.058, 3.817, 19.554], [12.496, 5.525, 19.554], [9.934, 7.233, 19.554], [18.474, 8.941, 19.554], [16.766, 6.379, 19.554], [14.204, 8.087, 19.554], [11.642, 9.795, 19.554], [9.08, 0.401, 19.554], [15.912, 10.649, 19.554], [13.35, 1.255, 19.554], [9.08, 0.401, 21.666], [13.35, 1.255, 21.666], [10.788, 2.963, 21.666], [17.62, 2.109, 21.666], [15.058, 3.817, 21.666], [12.496, 5.525, 21.666], [9.934, 7.233, 21.666], [19.328, 4.671, 21.666], [16.766, 6.379, 21.666], [14.204, 8.087, 21.666], [11.642, 9.795, 21.666], [18.474, 8.941, 21.666], [15.912, 10.649, 21.666], [19.755, 2.536, 21.666], [12.923, 3.39, 21.666], [10.361, 5.098, 21.666], [17.193, 4.244, 21.666], [14.631, 5.952, 21.666], [12.069, 7.66, 21.666], [9.507, 9.368, 21.666], [18.901, 6.806, 21.666], [16.339, 8.514, 21.666], [13.777, 10.222, 21.666], [11.215, 0.828, 21.666], [18.047, 11.076, 21.666], [15.485, 1.682, 21.666]]}, "structure_relaxed_by_DFT": {"cell_angstrom": [[11.102, 0.0, 0.0], [0.0, 11.102, 0.0], [0.0, 0.0, 27.166]], "elements": ["W", "W", "W", "W", "W", "W", "W", "W", "W", "W", "W", "W", "W", "W", "W", "W", "B", "B", "B", "B", "B", "B", "B", "B", "W", "W", "W", "W", "W", "W", "W", "W", "W", "W", "W", "W", "W", "W", "W", "W", "B", "B", "B", "B", "B", "B", "B", "B", "W", "W", "W", "W", "W", "W", "W", "W", "W", "W", "W", "W", "W", "W", "W", "W", "B", "B", "B", "B", "B", "B", "B", "B", "W", "W", "W", "W", "W", "W", "W", "W", "W", "W", "W", "W", "W", "W", "W", "W", "B", "B", "B", "B", "B", "B", "B", "B", "Ti", "Ti", "Ti", "Ti", "Ti", "Ti", "Ti", "Ti", "Ti", "Ti", "Ti", "Ti", "Ti", "N", "N", "N", "N", "N", "N", "N", "N", "N", "N", "N", "N", "N", "Ti", "Ti", "Ti", "Ti", "Ti", "Ti", "Ti", "Ti", "Ti", "Ti", "Ti", "Ti", "Ti", "N", "N", "N", "N", "N", "N", "N", "N", "N", "N", "N", "N", "N", "Ti", "Ti", "Ti", "Ti", "Ti", "Ti", "Ti", "Ti", "Ti", "Ti", "Ti", "Ti", "Ti", "N", "N", "N", "N", "N", "N", "N", "N", "N", "N", "N", "N", "N", "Ti", "Ti", "Ti", "Ti", "Ti", "Ti", "Ti", "Ti", "Ti", "Ti", "Ti", "Ti", "Ti", "N", "N", "N", "N", "N", "N", "N", "N", "N", "N", "N", "N", "N"], "positions_angstrom": [[4.522, 1.905, 5.502], [4.522, 7.456, 5.502], [10.073, 1.905, 5.502], [10.073, 7.456, 5.502], [1.036, 3.651, 5.5], [1.036, 9.202, 5.5], [6.587, 3.651, 5.5], [6.587, 9.202, 5.5], [1.902, 1.037, 5.5], [1.902, 6.588, 5.5], [7.453, 1.037, 5.5], [7.453, 6.588, 5.5], [3.643, 4.522, 5.502], [3.643, 10.073, 5.502], [9.194, 4.522, 5.502], [9.194, 10.073, 5.502], [2.777, 2.777, 6.728], [2.777, 8.328, 6.728], [8.328, 2.777, 6.728], [8.328, 8.328, 6.728], [0.0, 0.002, 6.361], [0.0, 5.552, 6.361], [5.551, 0.002, 6.361], [5.551, 5.552, 6.361], [1.798, 4.615, 7.799], [1.798, 10.165, 7.799], [7.349, 4.615, 7.799], [7.349, 10.165, 7.799], [3.756, 0.938, 7.797], [3.756, 6.488, 7.797], [9.306, 0.938, 7.797], [9.306, 6.488, 7.797], [4.614, 3.754, 7.798], [4.614, 9.304, 7.798], [10.165, 3.754, 7.798], [10.165, 9.304, 7.798], [0.937, 1.797, 7.798], [0.937, 7.348, 7.798], [6.488, 1.797, 7.798], [6.488, 7.348, 7.798], [0.0, 0.0, 9.002], [0.0, 5.551, 9.002], [5.551, 0.0, 9.002], [5.551, 5.551, 9.002], [2.775, 2.775, 9.002], [2.775, 8.326, 9.002], [8.326, 2.775, 9.002], [8.326, 8.326, 9.002], [4.612, 1.869, 10.223], [4.645, 7.381, 10.156], [10.121, 1.814, 10.221], [10.155, 7.374, 10.17], [0.956, 3.697, 10.189], [0.931, 9.27, 10.15], [6.526, 3.708, 10.263], [6.507, 9.297, 10.197], [1.816, 0.956, 10.181], [1.852, 6.465, 10.149], [7.366, 0.985, 10.263], [7.417, 6.474, 10.177], [3.736, 4.57, 10.242], [3.714, 10.19, 10.159], [9.288, 4.564, 10.216], [9.241, 10.173, 10.187], [2.84, 2.76, 11.447], [2.8, 8.321, 11.164], [8.276, 2.762, 11.454], [8.32, 8.333, 11.371], [-0.019, -0.017, 11.352], [0.026, 5.544, 11.339], [5.561, 0.068, 11.344], [5.552, 5.511, 11.333], [1.848, 4.579, 12.515], [1.835, 10.039, 12.51], [7.335, 4.681, 12.671], [7.252, 10.142, 12.61], [3.726, 0.895, 12.546], [3.784, 6.565, 12.518], [9.242, 0.896, 12.663], [9.31, 6.511, 12.515], [4.594, 3.901, 12.88], [4.542, 9.285, 12.479], [10.181, 3.715, 12.578], [10.149, 9.237, 12.48], [0.938, 1.798, 12.507], [1.067, 7.372, 12.472], [6.401, 1.783, 12.989], [6.506, 7.387, 12.479], [0.031, -0.066, 13.194], [0.046, 5.595, 13.196], [5.204, -0.219, 13.923], [5.582, 5.955, 13.918], [2.758, 2.712, 13.278], [2.878, 8.238, 13.857], [8.329, 2.798, 13.177], [8.328, 8.312, 13.274], [19.863, 2.566, 15.291], [12.785, 3.329, 15.289], [10.285, 5.143, 15.337], [17.286, 4.123, 15.332], [14.504, 5.802, 15.172], [11.866, 7.84, 15.186], [9.422, 9.434, 15.193], [18.902, 6.855, 15.126], [16.457, 8.545, 15.004], [13.798, 10.36, 15.14], [11.208, 0.836, 15.362], [18.165, 11.141, 15.349], [15.37, 1.775, 15.152], [17.619, 2.072, 15.265], [10.766, 3.0, 15.36], [19.302, 4.724, 15.361], [15.134, 3.85, 15.27], [12.519, 5.471, 15.42], [9.923, 7.272, 15.446], [18.445, 8.992, 15.439], [16.726, 6.311, 15.373], [14.135, 8.159, 15.34], [11.621, 9.826, 15.464], [9.094, 0.475, 15.342], [15.991, 10.701, 15.382], [13.291, 1.239, 15.476], [9.086, 0.42, 17.452], [13.385, 1.267, 17.426], [10.767, 2.995, 17.435], [17.599, 2.095, 17.405], [15.058, 3.837, 17.39], [12.497, 5.568, 17.388], [9.896, 7.273, 17.417], [19.291, 4.721, 17.415], [16.722, 6.417, 17.366], [14.203, 8.112, 17.315], [11.647, 9.793, 17.42], [18.452, 8.949, 17.404], [15.905, 10.643, 17.391], [19.746, 2.562, 17.397], [12.915, 3.403, 17.387], [10.344, 5.129, 17.4], [17.188, 4.246, 17.391], [14.61, 5.965, 17.351], [12.051, 7.684, 17.365], [9.492, 9.399, 17.386], [18.871, 6.824, 17.367], [16.323, 8.525, 17.347], [13.782, 10.242, 17.37], [11.204, 0.85, 17.416], [18.054, 11.096, 17.407], [15.479, 1.7, 17.364], [19.743, 2.555, 19.498], [12.911, 3.409, 19.498], [10.349, 5.117, 19.498], [17.181, 4.263, 19.498], [14.619, 5.971, 19.498], [12.057, 7.678, 19.498], [9.495, 9.386, 19.498], [18.889, 6.824, 19.498], [16.327, 8.532, 19.498], [13.765, 10.24, 19.498], [11.203, 0.847, 19.498], [18.035, 11.094, 19.498], [15.473, 1.701, 19.498], [17.608, 2.128, 19.498], [10.776, 2.982, 19.498], [19.316, 4.69, 19.498], [15.046, 3.836, 19.498], [12.484, 5.544, 19.498], [9.922, 7.252, 19.498], [18.462, 8.96, 19.498], [16.754, 6.398, 19.498], [14.192, 8.105, 19.498], [11.63, 9.813, 19.498], [9.068, 0.42, 19.498], [15.9, 10.667, 19.498], [13.338, 1.274, 19.498], [9.068, 0.42, 21.611], [13.338, 1.274, 21.611], [10.776, 2.982, 21.611], [17.608, 2.128, 21.611], [15.046, 3.836, 21.611], [12.484, 5.544, 21.611], [9.922, 7.252, 21.611], [19.316, 4.69, 21.611], [16.754, 6.398, 21.611], [14.192, 8.105, 21.611], [11.63, 9.814, 21.611], [18.462, 8.96, 21.611], [15.9, 10.667, 21.611], [19.743, 2.555, 21.611], [12.911, 3.409, 21.611], [10.349, 5.117, 21.611], [17.181, 4.263, 21.611], [14.619, 5.971, 21.611], [12.057, 7.678, 21.611], [9.495, 9.386, 21.611], [18.889, 6.824, 21.611], [16.327, 8.532, 21.611], [13.765, 10.24, 21.611], [11.203, 0.847, 21.611], [18.035, 11.094, 21.611], [15.473, 1.701, 21.611]]}, "notes_on_the_results": {"warnings": ["The ceramic's top, from which the height is taken, is at its highest B, and 0.64 Å above the bare face's. Of the atoms in its outer 1 Å, 3 of 8 B have risen by 0.57 to 0.65 Å, 4 of 16 W have risen by 0.12 to 0.44 Å and 1 of 8 B has sunk by 0.11 Å. The rest have kept their heights within 0.1 Å."]}, "run_times": ["search of a film's placings with PET-MAD (200 atoms): 355 s on 16 vCPUs (AMD EPYC).", "r²SCAN+rVV10 relaxation of a slab, 5 runs (96 to 200 atoms): 43 to 1,556 s each on 16 vCPUs (AMD EPYC, Intel Xeon)."]}